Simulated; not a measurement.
{"formula": "TiGe2O6", "space_group": "C2/c", "property": "point defect", "of": {"defect": "Ti on Ge's site"}, "method": {"name": "DD-RSH-CAM supercell at one k-point, with the atoms held where r²SCAN left them after a search in PBEsol, and corrected for its size", "program": "VASP 6.6.1, with our DFT code for the band gap and the permittivities, and pydefect 0.10.1 for the correction", "known_error": "This sort of defect wasn't checked systematically, but donors' levels deeper than 0.1 eV were 0.4 eV from measured ones on average, and anion vacancies' 0.2 eV."}, "notes": ["Charges from +4 to −2 were calculated, in a supercell of 72 atoms whose images lie 10.0 Å apart. There, at one mean-value k-point, away from Γ, VASP relaxed 23 defect structures with PBEsol, and then, with r²SCAN, the best at each charge that the defect held. A relaxation stops, often at its first step in the second functional, once it is predicted to gain under 4 meV more in the first or 8 meV in the second, and that gain is counted. One that runs out of steps may have up to 50 meV left. The size correction (after Kumagai and Oba) uses a static permittivity of 9.3 to 13.0 by axis.", "VASP then ran DD-RSH-CAM on four of the defect's structures and on the perfect cell, with the atoms held. Those are the states that were stable in r²SCAN or might become so, with any other spin that lay lowest in PBEsol but that neither of the two could hold, and the hybrid hasn't tested any other charge. The valence-band top is the perfect cell's highest level, moved by r²SCAN's step from its k-point to the true top, and the gap of 7.1 eV is DD-RSH-CAM's by our DFT code. DD-RSH-CAM's share of exact exchange falls from 100% at short range to 27% at long range, which is the inverse of the crystal's electronic permittivity, and is half way between at 0.4 Å. Where a band edge is made of d levels whose shell isn't full, DD-RSH-CAM's gap can be far too wide: by 1 to 3 eV in the monoxides from MnO to NiO (Liu et al., 2020, J. Phys.: Condens. Matter 32, 015502). In our tests it is 0.7 eV too wide in TiO₂, whose shell is empty, and in LiCoO₂, whose cobalt has no moment, it is 6.5 eV where HSE06 gives 4.2.", "An electron that might trap itself beside it wasn't sought. Only the nearest neighbours are listed, so longer bonds may be left out.", "The remaining notes are on the crystal's structure and ground state.", "In a wide-gap oxide of Ti, V, Nb, Ta, Mo or W, the gap in r²SCAN is typically 0 to 15% below the measured edge of absorption, by our tests."], "caution": "Some of these results are doubtful; see the notes after them.", "structure": {"cell": {"a": 9.968, "b": 8.89, "c": 5.554, "beta": 109.84}, "sites": [["Ti", "4e", 0, 0.1019, 0.25], ["Ge", "8f", 0.2049, 0.4139, 0.2571], ["O", "8f", 0.1075, 0.0681, 0.6252], ["O", "8f", 0.1346, 0.4768, 0.9442], ["O", "8f", 0.1418, 0.23, 0.2448]], "relaxed_in": "r²SCAN", "starting_structure": "a calculated one from the Alexandria database"}, "values": {"host_band_gap_eV": 7.14, "stable_charges": null, "transition_levels": [{"charges": "+3/+1", "above_valence_band_eV": null, "below_conduction_band_eV": null}, {"charges": "+1/0", "above_valence_band_eV": null, "below_conduction_band_eV": null}]}, "ground_state": {"method": "r²SCAN", "program": "our DFT code", "energy_above_hull_meV_per_atom": 51, "magnetic_order": "none"}, "notes_on_the_results": {"notes": ["The study in r²SCAN has these doubts. The closed shell at a charge of +2 came out unstable beside a stable open one, from whose structure it wasn't started. So a lower form or spin of it may have been missed, and its energy and levels aren't settled. A hole traps itself beside it by 0.74 eV, and in the perfect crystal by 0.80 eV, so the defect hardly binds it, and the energy and levels at a charge of +1 aren't counted. The hybrid ran only on its structures, so a level beside a charge of +2 and +1 isn't settled here either.", "As the Fermi level rises through the gap, the defect's charge seems to go from +3 to +1, then 0. (+3/+1) isn't settled, and came out 1.78 eV above the valence-band top and 5.36 eV below the conduction-band bottom. It takes more than one electron at once (negative U), and there the charge +2 lies 0.34 eV higher. (+1/0) isn't settled, and came out 1.97 eV above the valence-band top and 5.17 eV below the conduction-band bottom. No negative state was found to be stable in the gap.", "Counting from the valence-band top, the study from r²SCAN's energies, in HSE06's gap of 5.1 eV, has (+3/+1) at 0.66 eV; (+1/0) at 0.75 eV. That puts (+3/+1) 4.47 eV and (+1/0) 4.38 eV below HSE06's conduction-band bottom. That study's energy at a charge of +1 isn't plain r²SCAN's, whose self-interaction tends to spread a carrier. The trapped hole's energy is taken from its orbital, as calculated in the same structure without that carrier. Not all of that study's levels are settled.", "At a charge of 0, it has 4 O at 1.80 to 1.88 Å, where Ge had 4 O at 1.73 to 1.77 Å. At a charge of +1, with one unpaired electron and 81% of the atoms' spin on one O, it has 4 O at 1.79 to 1.92 Å, where Ge had 4 O at 1.73 to 1.77 Å, and lies 0.3 Å off the site. At a charge of +3, with one unpaired electron and 66% of the atoms' spin on one O, it has 5 O at 1.75 to 2.12 Å, where Ge had 4 O at 1.73 to 1.77 Å, and lies 0.6 Å off the site, and one O atom has moved 1.4 Å off its site, and two O have formed a bond of 1.35 Å.", "At a charge of +3, DD-RSH-CAM leaves a force of 1.8 eV/Å, net of any in the perfect cell, on an atom, so that state might gain up to some tenths of an eV by relaxing. With self-interaction taken out, the study in r²SCAN traps a hole 0.75 eV from the valence-band top, at a charge of +1. Methods can differ by half an eV or more on such a carrier, even on one structure.", "At a charge of +4 and +2 at least one starting structure didn't settle, or rearranged the whole cell, and is left out. Where Ti has a partly filled d or f shell, its levels are less sure, since its structures and spins come from semilocal functionals, and a hybrid too can misplace such a shell."]}, "run_times": {"this_property": ["Our DFT code, r²SCAN DFPT permittivity and Born charges with their ground state (18 atoms, 36 k-points, further k-points of its own for the field's response): 14 s on 16 vCPUs (AMD EPYC).", "Our DFT code, RPA@r²SCAN dielectric matrix at one q-point with its ground state (18 atoms, 2 k-points, 966 empty bands, 150 eV screening cutoff): 19 s on 16 vCPUs (AMD EPYC).", "Our DFT code, DD-RSH-CAM single point (18 atoms, 30 k-points): 43 s on 16 vCPUs (AMD EPYC).", "Our DFT code, DD-RSH-CAM's screened stand-in single point with band energies (18 atoms, 30 k-points, bands at 3 k-points): 77 s on 16 vCPUs (AMD EPYC).", "Our DFT code, r²SCAN single point (18 atoms, 36 k-points): 8 s on 4 vCPUs (AMD EPYC).", "Our DFT code, HSE06 single point with band energies (18 atoms, 30 k-points, bands at 3 k-points): 69 s on 16 vCPUs (AMD EPYC).", "Our DFT code, r²SCAN single point with band energies (18 atoms, 90 k-points, bands at 4 k-points): 14 s on 4 vCPUs (AMD EPYC).", "Our DFT code, r²SCAN DFPT Γ-point phonons, permittivity and Born charges with their ground state (18 atoms, 36 k-points, further k-points of its own for the field's response): 34 s on 16 vCPUs (AMD EPYC).", "pydefect, finite-size charge corrections, 31 runs: 1 to 4 s each on 4 vCPUs (AMD EPYC), summing to 74 s.", "Its runs, timed or not, include those on the perfect crystal, and the semilocal search for the defect's structures."]}}